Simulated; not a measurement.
{"what": "The least recoil energy that knocks N off a surface, as in sputtering and in the ion step of plasma atomic layer etching", "surface": "bare TiN(100)", "kick": "It's given to the N atom, 25° from the outward normal, towards one azimuth that was drawn at random from those with no atom straight ahead.", "series": "Other records change the material, its ending, the modifier, its coverage, the kicked atoms or the angle.", "method": "Born–Oppenheimer molecular dynamics in plane-wave PAW DFT, with r²SCAN in VASP, a cutoff of 400 eV and no dipole correction. It has a shifted 2×2 mesh, Gaussian smearing of 0.2 eV, whose free energy it follows, and the PAW files N and Ti_pv.", "search": "The kicked atoms are given one common velocity, and the rest start still, at 0 K. Velocity Verlet moves them on VASP's forces, with no thermostat and a time step that keeps each move under about 0.1 Å. As bonds stretch, the electrons are solved again from spin-polarised starts, and a lower state is taken. A trial near the threshold then goes back to about where that state became the lower. The energy that it still gains is added to the outward motion of the kicked atoms and their ligands. A trial ends once the leading atom has turned back, or has come clear, with whatever it carries, by 2.5 Å more than the covalent radii's sum and at least 4 Å, or by 0.8 Å less once it's over the whole slab and pulled by under 0.2 eV/Å. One that does neither in 1.6 ps or 700 steps, or that nears the slab's next image, counts as not leaving. One that is clear counts as leaving if it has energy to spare. That is its kinetic energy along the normal, less the binding that remains and the numerical drift of the total energy, of which a hot molecule, or one with atoms that weren't kicked, is charged only its rise's share. The binding comes from the slab and the fragment calculated apart, each neutral and as it stands. Kicks are tried until one that takes it off and one that doesn't lie within 6%. That assumes that a stronger kick never does less, which can fail where the atom runs into others or can take them with it. Where that seemed likely, a weaker kick was tried too.", "limits": "This is one site and one direction, and counts only the first flight. What leaves is taken to be neutral, and the electrons stay in their lowest state that was found. Their total spin is free to change, which a real flight may be too quick for, and would then cost more. There are no vibrations, which would spread the threshold, and no spin–orbit coupling, which would lower it for a heavy open-shell atom. It isn't the ion energy at which sputtering begins, since an ion passes on only part of its energy, and that has to be turned outwards.", "check_against_measurements": "Three thresholds in r²SCAN were checked against electron-beam damage. A threshold's largest part is the energy to free an atom, which was checked by 24 elements' cohesive energies, without zero-point or spin–orbit terms. In r²SCAN those are a mean of 0.36 eV (6%) off, and the differences between elements 0.51 eV (25%), of which 94% have the right sign. The three thresholds meet the marks that were set beforehand, and those differences miss theirs, of 20%. Neither check has a surface of this sort, so it's unchecked.", "slab": "Ti₃₂N₃₂, over 71 Å². The slab was cut from the bulk crystal, with 4 atomic layers. The lowest 2 are held at the bulk's places. Its lattice is r²SCAN+rVV10's, from our DFT code. Its free atoms were relaxed in r²SCAN in VASP, to a largest force of 0.04 eV/Å.", "threshold_in_r²SCAN": {"eV": 11.4, "between_eV": [11.27, 11.89], "found": "where the spare energy vanishes, by interpolation", "the_N_leaves_just_above_it_as": "N", "ratio_to_the_frozen_removal_energy": 1.36, "note": "After a kick of 11.27 eV, N comes clear, but too slowly along the normal to get away. It then still has 1.1 eV of sideways motion, and wasn't followed further, so it might bounce off, and a kick under this threshold remove it in the end."}, "the_kicked_atoms": {"about": "In r²SCAN, before the kick. Bonds are judged by distance, up to 1.25 times the covalent radii's sum, but none is counted between a compound's cations, and only one for an H on a non-metal. Bader's charges scatter by about 0.1 e between like atoms.", "kicked_mass_Da": 14.0, "depth_of_the_N_under_the_highest_atom_Å": 0.0, "bonds_to_the_rest_Å": {"N–Ti": [2.12, 2.12, 2.12, 2.12, 2.17]}, "Bader_charges_e": {"the_kicked_N": -1.74, "mean_of_the_atoms_that_hold_it": {"Ti": 1.76}}}, "frozen_removal_energy": {"about": "The energy to take the kicked atoms far away with every atom frozen, theirs and the slab's, as single points on the r²SCAN structure. The slab and the free atoms are each neutral, and each the lowest that a few starting spins led to. The other methods start from r²SCAN's electronic states, and only rVV10 has long-range dispersion. Nothing relaxes, so it's more than a desorption energy.", "eV": {"r²SCAN": 8.37, "r²SCAN+rVV10": 8.49, "PBEsol": 8.94, "RPBE": 7.87}, "the_methods": "agree that it costs energy", "spread_eV": 1.07, "spread_%_of_r²SCAN's": 12.8, "moments_in_r²SCAN_μB": {"free N": 3, "the slab that is left": 0.02}}, "trials_in_r²SCAN": [{"kick_eV": 11.27, "outcome": "N comes clear, but would fall back", "after_fs": 113, "steps_calculated": 77, "highest_rise_Å": 4.11, "kinetic_energy_along_the_normal_eV": 0.06, "binding_that_remains_eV": 0.19, "spare_eV": -0.16, "gained_by_changes_of_spin_state_eV": 0.03, "drift_of_the_total_energy_%_of_the_kick": 0.3}, {"kick_eV": 11.89, "outcome": "N leaves", "after_fs": 71, "steps_calculated": 62, "highest_rise_Å": 4.1, "kinetic_energy_along_the_normal_eV": 0.72, "binding_that_remains_eV": 0.15, "spare_eV": 0.53, "gained_by_changes_of_spin_state_eV": 0.03, "drift_of_the_total_energy_%_of_the_kick": 0.3}, {"kick_eV": 13.26, "outcome": "N leaves", "after_fs": 55, "steps_calculated": 56, "highest_rise_Å": 4.16, "kinetic_energy_along_the_normal_eV": 2.07, "binding_that_remains_eV": 0.16, "spare_eV": 1.88, "gained_by_changes_of_spin_state_eV": 0.16, "drift_of_the_total_energy_%_of_the_kick": 0.2}], "the_slowest_flight_that_left": {"about": "In r²SCAN, after the kick of 11.89 eV. The rise, the kinetic energy and the pull are along the normal, for the centre of mass of the kicked atoms with any ligands that hung on them, less any that have broken away. Their moment is that within the PAW spheres, which hold only part of it.", "columns": ["fs", "rise_Å", "kinetic_energy_eV", "the_cell's_potential_energy_eV", "pull_back_eV_per_Å", "moment_μB"], "rows": [[5.01, 0.57, 8.78, 1.27, 2.82, 0.0], [9.64, 1.06, 7.22, 3.01, 3.58, 0.0], [14.8, 1.53, 5.24, 4.87, 4.58, 0.0], [21.84, 2.07, 3.23, 6.57, 3.27, 0.98], [30.16, 2.55, 1.95, 7.77, 1.91, 1.37], [41.08, 3.06, 1.25, 8.4, 1.0, 1.58], [53.1, 3.51, 0.91, 8.66, 0.52, 1.71], [69.18, 4.05, 0.73, 9.04, 0.22, 1.8]], "hardest_pull_eV_per_Å": 4.67, "at_a_rise_of_Å": 1.61, "as_N_comes_clear": {"angle_from_the_normal_deg": 55, "kinetic_energy_of_its_sideways_motion_eV": 1.42, "kinetic_energy_of_the_slab_eV": 0.71, "largest_move_of_an_atom_of_the_slab_Å": 0.46}}, "least_energy_of_a_particle_that_could_give_the_kick": {"about": "By the kinematics of one elastic head-on collision, from the r²SCAN threshold. They hold only for one direct hit from behind the atom, as by an electron that has crossed a thin foil, and aren't thresholds for a plasma's ions.", "an_ion_eV": {"He": 16.5, "Ne": 11.8, "Ar": 14.8, "Kr": 23.3, "Xe": 32.8}, "an_electron_keV": 68.3}, "tests_of_the_method": {"The frozen removal energy in r²SCAN on a shifted 4×4 mesh": {"eV": 8.36, "difference_eV": -0.01, "difference_%": -0.1}}, "structure": {"about": "In Å, with atoms counted from 0.", "cell": [[8.449, 0.0, 0.0], [0.0, 8.449, 0.0], [0.0, 0.0, 20.4]], "symbols": ["Ti", "Ti", "Ti", "Ti", "Ti", "Ti", "Ti", "Ti", "N", "N", "N", "N", "N", "N", "N", "N", "Ti", "Ti", "Ti", "Ti", "Ti", "Ti", "Ti", "Ti", "N", "N", "N", "N", "N", "N", "N", "N", "Ti", "Ti", "Ti", "Ti", "Ti", "Ti", "Ti", "Ti", "N", "N", "N", "N", "N", "N", "N", "N", "Ti", "Ti", "Ti", "Ti", "Ti", "Ti", "Ti", "Ti", "N", "N", "N", "N", "N", "N", "N", "N"], "positions": [[2.112, 4.224, 2.0], [4.224, 6.336, 2.0], [2.112, 0.0, 2.0], [4.224, 2.112, 2.0], [6.336, 4.224, 2.0], [0.0, 6.336, 2.0], [6.336, 0.0, 2.0], [0.0, 2.112, 2.0], [4.224, 4.224, 2.0], [6.336, 6.336, 2.0], [4.224, 0.0, 2.0], [6.336, 2.112, 2.0], [0.0, 4.224, 2.0], [2.112, 6.336, 2.0], [0.0, 0.0, 2.0], [2.112, 2.112, 2.0], [4.224, 4.224, 4.112], [6.336, 6.336, 4.112], [4.224, 0.0, 4.112], [6.336, 2.112, 4.112], [0.0, 4.224, 4.112], [2.112, 6.336, 4.112], [0.0, 0.0, 4.112], [2.112, 2.112, 4.112], [6.336, 4.224, 4.112], [0.0, 6.336, 4.112], [6.336, 0.0, 4.112], [0.0, 2.112, 4.112], [2.112, 4.224, 4.112], [4.224, 6.336, 4.112], [2.112, 0.0, 4.112], [4.224, 2.112, 4.112], [6.336, 4.224, 6.294], [0.001, 6.335, 6.293], [6.335, 0.001, 6.293], [0.001, 2.114, 6.293], [2.113, 4.223, 6.294], [4.224, 6.335, 6.293], [2.113, 0.0, 6.294], [4.223, 2.114, 6.294], [0.0, 4.224, 6.264], [2.112, 6.336, 6.264], [0.0, 0.0, 6.264], [2.112, 2.112, 6.264], [4.225, 4.224, 6.264], [6.337, 6.337, 6.263], [4.224, 0.0, 6.264], [6.337, 2.112, 6.264], [-0.001, 4.224, 8.309], [2.111, 6.338, 8.309], [-0.002, 0.0, 8.309], [2.112, 2.11, 8.309], [4.226, 4.225, 8.31], [6.338, 6.338, 8.309], [4.226, -0.001, 8.309], [6.337, 2.111, 8.309], [2.112, 4.224, 8.466], [4.224, 6.336, 8.466], [2.112, 0.0, 8.468], [4.224, 2.112, 8.466], [6.336, 4.224, 8.469], [0.0, 6.336, 8.468], [6.336, 0.0, 8.469], [0.0, 2.112, 8.466]], "held_atoms": [0, 1, 2, 3, 4, 5, 6, 7, 8, 9, 10, 11, 12, 13, 14, 15, 16, 17, 18, 19, 20, 21, 22, 23, 24, 25, 26, 27, 28, 29, 30, 31], "kicked_atoms": [56], "direction_of_the_kick": [-0.351, 0.235, 0.906], "moves_of_over_0.2_Å_by_the_end_of_the_trial_at_11.89_eV": {"Ti 48": [-0.13, 0.07, 0.44], "Ti 49": [-0.04, 0.15, 0.15], "Ti 51": [0.0, -0.22, 0.01], "Ti 52": [0.21, 0.0, 0.01], "N 56": [-2.82, 1.68, 4.1]}}, "run_times": ["r²SCAN relaxation in VASP (64 atoms): 1,951 s on 32 vCPUs (AMD EPYC).", "single point in VASP (r²SCAN), 7 runs (63 to 64 atoms): 513 to 1,415 s each on 32 vCPUs (AMD EPYC, Intel Xeon).", "single points of a free atom or molecule in VASP, in several spin states (r²SCAN) (1 atoms): 18 s on 16 vCPUs (AMD EPYC).", "a leg of a r²SCAN trajectory in VASP, 7 runs (64 atoms): 895 to 5,688 s each on 32 vCPUs (AMD EPYC, Intel Xeon).", "single points in VASP (r²SCAN, r²SCAN+rVV10, PBEsol, RPBE), 2 runs (63 to 64 atoms): 372 to 573 s each on 32 vCPUs (AMD EPYC).", "single points of a free atom or molecule in VASP, in several spin states (r²SCAN, r²SCAN+rVV10, PBEsol, RPBE) (1 atoms): 28 s on 16 vCPUs (AMD EPYC).", "r²SCAN single point in VASP, with Bader's charges by critic2 (64 atoms): 457 s on 32 vCPUs (AMD EPYC)."]}